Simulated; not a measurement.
{"formula": "FeP3", "space_group": "Im-3", "property": "magnetic ground state among collinear orders", "method": {"name": "r²SCAN", "program": "dft", "known_error": "On metals of V to Ni other than oxides and halides in our tests, it told rightly whether a magnet has a net moment or is an antiferromagnet in 82 of 96, made strong magnets' net moments 14% too large on average, and gave moments to 13 of 22 that have no magnetic order. Its competing phases and elements may have used any of our builds. Put on one zero, their energies agreed within 0.13 meV per atom in nine of ten, but about one magnetic run in fifty ended in another state."}, "notes": ["The moments are spins alone, and a site's is that within a sphere whose radius is about 0.4 of its atom's shortest bond.", "Moments that are too large can reverse the polarisation's sign, as they do in iron.", "r²SCAN puts the magnetic metals Cr, Fe and Co too low in energy beside many of their compounds, so one that has been made can seem unstable, most of all where that element is among its competing phases.", "In our tests r²SCAN made most magnetic metals' net moments too large, a few by over half. A weak moment can be several times too large, and even a large one may not be real."], "caution": "Some of these results are doubtful; see the notes after them.", "structure": {"cell": {"a": 7.783}, "sites": [["Fe", "8c", 0.25, 0.25, 0.25], ["P", "24g", 0, 0.1448, 0.3517]], "relaxed_in": "r²SCAN", "starting_structure": "a guess, made by putting other elements into another crystal's structure, and relaxing or resizing it with learned potentials"}, "values": {"magnetic_order": "ferromagnetic", "kind_of_order_is_decided_in_this_method": true, "net_moment_μB_per_formula_unit": 0.9, "magnetisation_T": 0.18, "site_moments_μB": {"Fe": 0.91}, "spin_polarisation_at_fermi_level_percent": -64, "list_of_orders": [{"order": "parallel spins", "energy_meV_per_magnetic_atom": 0}, {"order": "spins opposed in all of the Fe–Fe pairs at 3.89 Å and none at 5.50 Å", "energy_meV_per_magnetic_atom": 9.4}, {"order": "spins opposed in 1/3 of the Fe–Fe pairs at 3.89 Å and 2/3 at 5.50 Å", "energy_meV_per_magnetic_atom": 11.0}, {"order": "spins opposed in 1/6 of the Fe–Fe pairs at 3.89 Å and 1/3 at 5.50 Å", "energy_meV_per_magnetic_atom": 13.0}]}, "ground_state": {"method": "r²SCAN", "program": "dft", "energy_above_hull_meV_per_atom": 96}, "notes_on_the_results": {"notes": ["By their coarse meshes of k-points, the list's energies can be several meV off.", "The polarisation is averaged over about 0.1 eV, and is negative since it favours the minority spin.", "Another structure of this formula, one built by analogy with a form of RuP₃, in space group P-1, lies 68 meV per atom below the crystal.", "This is the lowest state found from 11 collinear starts. The list's distances and energies, per Fe, are from rougher runs with fewer k-points, on the structure relaxed from parallel spins. With the two compared states relaxed and with the full k-points, the best other state lies 8.6 meV per Fe higher. The list leaves out further states, from +15.1 up."]}}